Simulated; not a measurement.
{"step": "Al(CH3)Cl* → Al(CH3)* + Cl*", "face": "Ni₂Al₃(10-11)", "about": "Part of a network of reactions for the thermal atomic layer deposition of Ni2Al3 on itself. The slab was cut from the crystal at rev-vdW-DF2's lattice (a = 4.023, c = 4.895 Å), and is 8.5 Å thick, with its lowest 56% of atoms held and Al outermost. In rev-vdW-DF2 it had the lowest surface energy of 27 endings of 9 low-index faces that aren't polar, each in its smallest cell, at chemical potentials midway between those of the film's equilibria with its two neighbouring solids. In rev-vdW-DF2's tests of this slab with Cl, CO and an adatom, a finer k-mesh than the energies' moved an energy of adsorption by up to 0.01 eV (0.9%), a wider cell (where the site was the same) by 0.01 eV (0.9%), and more held layers by 0.04 eV (2.9%), where the percentages are of those energies' mean size.", "method": "Plane-wave PAW DFT in our DFT code. rev-vdW-DF2 made the structures and vibrations, from starts that learned potentials proposed, and r²SCAN+rVV10, optB88-vdW and RPBE are single points on those structures. optB88-vdW is close kin to rev-vdW-DF2, so their agreement shows little, and RPBE has no dispersion, so it binds large fragments too weakly. A star marks what is adsorbed. Each fragment is alone in its cell on a clean face, where a film that grows is crowded and rough. Energies are electronic, with no zero-point energy unless they say so. The slab is Al60Ni30, with its lowest 50 atoms held, in a cell of 1.21 nm² by 27.5 Å, with a dipole correction. Its k-mesh is 2×2 shifted for structures and 3×3 for energies, which are extrapolated from a Gaussian smearing of 0.2 eV. Each energy had a search for lower electronic states. rev-vdW-DF2's also tested for a magnet, and the other methods have spin only where it found one. Wavenumbers are with the slab held still, so by the reduced mass the stretch of a bond to one of its atoms is too low, by up to about half where that atom is much the lighter. Reactants and products are each at their lowest found, and apart, from runs that aren't among those timed here. Atoms count as bonded within 1.22 times the sum of their covalent radii plus 0.1 Å, and hollows of different stacking aren't told apart.", "search": "The learned potential PET-MAD began 18 scans and 40 guesses with the bonds half made, and refined the lowest, which it also tried at 24 other places. Another learned potential climbed from 32 copies of the lowest tops. DFT tried 3 of the lowest paths, and a lower one may exist. Moves between sites and conformers are taken to be faster than the step. One calculator jumped between all these structures, which is the likely cause of any warning on its trajectory's energy.", "known_errors": ["Against 15 barriers of small molecules on Ru, Rh, Ir and NiAl, derived from measurements (three are those of functionals that match molecular beams, one of them RPBE), the mean absolute error was 0.41 eV (46% of the mean size) in rev-vdW-DF2, 0.50 (55%) in r²SCAN+rVV10, 0.35 (39%) in optB88-vdW and 0.16 (18%) in RPBE. On average rev-vdW-DF2 put the 7 from the gas 0.56 eV (77%) too low, the 5 splittings on the surface 0.29 eV (31%) too low and the 3 recombinations 0.28 eV (22%) too high. In rev-vdW-DF2, 29 differences between them of over 0.2 eV (0.87 on average) were 58% off, and 86% had the right sign. So rev-vdW-DF2 missed our pass mark (0.2 eV and 25%, with differences under 50% off and 85% right in sign). RPBE met it. Trends between faces are barely tested. No measured case had a halogen, a precursor or a large ligand, or was on Mo or a silicide.", "In all 26 whole reactions that were checked against tabulated enthalpies (of metal halides, carbonyls and RuO₄), all four methods put the way from the gaseous precursor to the film too far uphill, by a mean 1.6 to 1.9 eV a molecule (47% to 57% of the mean size). Their spread doesn't show this error, and how it's shared among the steps is unknown.", "A random 162 steps were searched again on PET-MAD alone, about three times as hard and from another seed. In rev-vdW-DF2 its top was over 0.1 eV lower (about 14% of a typical barrier) in 24, and that much higher in 11. Only 10 of the lower ones were converged saddles that lead to the products, and those were at most 0.5 eV lower.", "As a test of the program alone, VASP made r²SCAN+rVV10 single points on the same structures for 1099 steps of smaller fragments without spin. Its barriers differed from our DFT code's by a mean 0.004 eV (0.6% of their mean size), and by at most 0.03."], "outcome": "The top is a saddle that was converged on DFT's forces, with a negative curvature along its mode. DFT relaxations from its two sides gave the structures before and after it. Those could stop at 0.05 eV/Å, so either may be a shelf and no true minimum.", "top_above_the_reactants_eV": {"rev-vdW-DF2": 0.03, "r²SCAN+rVV10": -0.01, "optB88-vdW": 0.04, "RPBE": 0.02, "range": "0.05 eV, of values near zero (0.05 eV without RPBE)"}, "reaction_energy_eV": {"rev-vdW-DF2": -0.47, "r²SCAN+rVV10": -0.56, "optB88-vdW": -0.46, "RPBE": -0.53, "range": "0.10 eV, 20% of their mean size (0.10 eV without RPBE)", "signs": "agree"}, "rates": {"about": "By transition-state theory, at kT/h over the highest in free energy of the top and the two sides, with no tunnelling, diffusion or count of equivalent paths. Where two fragments meet, a constant is per site, and is to be multiplied by both coverages. The adsorbate's atoms vibrate harmonically on a rigid slab, with imaginary modes and those under 50 cm⁻¹ raised to that, which understates the entropy of what is loosely bound.", "°C": [200, 300, 400], "forward": {"rev-vdW-DF2_zero_point_change_to_the_top_eV": -0.01, "rev-vdW-DF2_prefactor_over_the_top_at_300_°C_per_s": "2.7e+12", "log10_rate_constant_per_s": {"rev-vdW-DF2": [12.2, 12.3, 12.3], "r²SCAN+rVV10": [12.6, 12.6, 12.6], "optB88-vdW": [12.1, 12.1, 12.2], "RPBE": [12.2, 12.3, 12.3], "range": [0.5, 0.5, 0.4], "range_without_RPBE": [0.5, 0.5, 0.4]}}, "backward": {"rev-vdW-DF2_zero_point_change_to_the_top_eV": -0.01, "rev-vdW-DF2_prefactor_over_the_top_at_300_°C_per_s": "2.0e+12", "log10_rate_constant_per_s": {"rev-vdW-DF2": [7.1, 8.0, 8.6], "r²SCAN+rVV10": [6.5, 7.5, 8.2], "optB88-vdW": [7.1, 8.0, 8.6], "RPBE": [6.4, 7.4, 8.2], "range": [0.7, 0.6, 0.4], "range_without_RPBE": [0.6, 0.5, 0.4]}}}, "in_rev-vdW-DF2": {"apart": {"Al(CH3)Cl*": "Al to 2 Al; Cl to 1 Al", "Al(CH3)*": "Al to 4 Al", "Cl*": "Cl to 2 Al"}, "along_the_path": {"before": {"eV_against_the_top_on_the_structures_mesh": -0.02, "parting_Al1–Cl6_Å": 2.44, "bonded": "Al to 4 Al; Cl to 1 Al"}, "top": {"eV_against_the_top_on_the_structures_mesh": 0.0, "parting_Al1–Cl6_Å": 2.71, "bonded": "Al to 4 Al; Cl to 1 Al"}, "after": {"eV_against_the_top_on_the_structures_mesh": -0.33, "parting_Al1–Cl6_Å": 4.26, "bonded": "Al to 4 Al; Cl to 1 Al"}}, "at_the_top": {"bonds_to_the_slab_Å": {"Al1–Al(s)": [2.62, 2.69, 2.71, 2.81], "Cl6–Al(s)": [2.28]}, "own_bonds_Å": {"Al1–C2": 1.97, "C2–H3": 1.1, "C2–H4": 1.1, "C2–H5": 1.1, "Al1–Cl6": 2.71}, "bader_charge_e": -0.46, "bader_charges_e": {"Al1": 1.09, "C2": -0.7, "H3": 0.01, "H4": -0.0, "H5": 0.01, "Cl6": -0.86}, "work_function_eV": {"clean": 3.87, "with_it": 4.29}, "largest_move_of_a_slab_atom_Å": 0.34, "wavenumbers_cm-1": "35i 49 67 86 132 143 149 204 251 616 635 661 1157 1396 1398 2936 3018 3024", "structure_Å": "Al1 0.00 0.00 1.99; C2 -0.14 -0.27 3.93; H3 -0.87 0.42 4.37; H4 -0.46 -1.30 4.15; H5 0.83 -0.09 4.42; Cl6 1.34 2.32 2.38; Al(s) 1.69 -0.86 0.08; Al(s) -1.57 1.09 0.07; Al(s) 1.09 1.84 0.17; Al(s) -0.97 -1.60 0.15"}}, "run_times": ["a search for a fragment's poses with the learned potential PET-MAD (96 atoms): 522 s on 16 vCPUs (AMD EPYC).", "a search for a step's saddles with the learned potential PET-MAD (96 atoms): 664 s on 16 vCPUs (Intel Xeon).", "rev-vdW-DF2 search for a saddle and its ends in our DFT code, with the learned potential PET-MAD choosing the steps, 2 runs (96 atoms): 571 to 1,636 s each on 16 vCPUs (AMD EPYC, Intel Xeon).", "rev-vdW-DF2 relaxation of a slab in our DFT code (90 atoms): 31 s on 16 vCPUs (AMD EPYC).", "rev-vdW-DF2 single point on a slab in our DFT code, with a search for lower electronic states, 3 runs (90 to 96 atoms): 22 to 587 s each on 16 vCPUs (AMD EPYC, Intel Xeon).", "r²SCAN+rVV10 single point on a slab in our DFT code, with a search for lower electronic states, 2 runs (90 to 96 atoms): 209 to 279 s each on 16 vCPUs (Intel Xeon).", "optB88-vdW single point on a slab in our DFT code, with a search for lower electronic states, 2 runs (90 to 96 atoms): 88 to 123 s each on 16 vCPUs (Intel Xeon).", "RPBE single point on a slab in our DFT code, with a search for lower electronic states, 2 runs (90 to 96 atoms): 64 to 205 s each on 16 vCPUs (Intel Xeon).", "searches for saddles and their ends with a learned potential, and not DFT (96 atoms): 14 s on one shared H100.", "rev-vdW-DF2 force constants of an adsorbate by finite differences in our DFT code (96 atoms): 588 s on 16 vCPUs (AMD EPYC)."]}